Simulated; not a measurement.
{"formula": "ScCoAs2", "space_group": "P4/nmm", "property": "orbital make-up of the electronic states", "method": {"name": "r²SCAN, with Löwdin's projections of the states", "program": "our DFT code", "known_error": "In our tests on 61 crystals, our DFT code and VASP agreed within 0.05 eV on a centre and 1 point on a share nine times in ten, but another choice of orbitals often changes a share by 10 to 60% of itself, and typically moves a centre by 0.1 eV, or by 0.3 for an early metal's d and 0.7 for a metal's p."}, "notes": ["Our DFT code projects the states on free atoms' orbitals, made orthogonal by Löwdin's method, and our own script averages over energy, so counts and shares are approximate.", "A shell's centre is the mean energy of the middle 80% of its filled states, over all its element's atoms, and its marks are the means around their 10% and 90% points. Its count includes its share of the bonds, so a formally empty shell has one too.", "Energies are from the Fermi level, and states are counted down to −12 eV, or −17 for Sc 3d, As 4s and As 4p. A shell may have gaps between its marks, so its centre is a mean and needn't be a level. Weight in a distant band can pull a mark far out, and the centre too.", "Densities of states are of both spins, and are converged to about 5%, except beside narrow peaks and in dips. Those at the Fermi level are averaged over about 0.1 eV, so beside a steep edge they take in its tail.", "The rest of the states lies in shells that aren't named, such as most elements' outer s, or in no orbital, as between the atoms. Most metals' empty p shells aren't projected on, so their neighbours' counts and shares take in part of that weight.", "The d shell of Sc is wide enough to take in part of the neighbours' states, so its weight in the filled states and at the Fermi level can be too high.", "The remaining notes are on the crystal's structure and ground state.", "r²SCAN puts the magnetic metals Cr, Fe and Co too low in energy beside many of their compounds, so one that has been made can seem unstable, most of all where that element is among its competing phases.", "r²SCAN can give a metal moments that are too large, or that the real one lacks, and can choose the wrong order."], "caution": "The crystal's structure or ground state is in some doubt; see the notes after the results.", "values": {"filled_shells": {"Sc 3d": {"electrons_per_atom": 1.9, "centre_eV": -2.62, "lower_mark_eV": -8.2, "upper_mark_eV": -0.4}, "Co 3d": {"electrons_per_atom": 8.0, "centre_eV": -1.94, "lower_mark_eV": -4.2, "upper_mark_eV": -0.6}, "As 4s": {"electrons_per_atom": 1.6, "centre_eV": -11.65, "lower_mark_eV": -13.5, "upper_mark_eV": -6.2}, "As 4p": {"electrons_per_atom": 3.7, "centre_eV": -4.1, "lower_mark_eV": -7.0, "upper_mark_eV": -1.5}}, "states_at_the_fermi_level_per_eV_per_atom": 0.56, "mean_states_per_eV_per_atom_in_ranges_from_the_fermi_level": {"−1.5 to 0 eV": 0.83, "−0.3 to 0 eV": 0.49, "0 to 0.3 eV": 0.5, "0 to 1.5 eV": 0.47}, "shares_at_the_fermi_level_percent": {"Co 3d": 38, "Sc 3d": 28, "As 4p": 26, "As 4s": 2, "the rest": 5}, "states_at_the_fermi_level_per_eV_per_atom_of_its_element": {"Sc 3d": 0.62, "Co 3d": 0.85, "As 4s": 0.026, "As 4p": 0.29}}, "structure": {"origin_choice": 2, "cell": {"a": 3.829, "c": 8.891}, "sites": [["Sc", "2c", 0.25, 0.25, 0.2609], ["Co", "2a", 0.75, 0.25, 0], ["As", "2b", 0.75, 0.25, 0.5], ["As", "2c", 0.25, 0.25, 0.8536]], "relaxed_in": "r²SCAN", "starting_structure": "a calculated one from the Alexandria database"}, "ground_state": {"method": "r²SCAN", "program": "our DFT code", "energy_above_hull_meV_per_atom": 134, "magnetic_order": "ferromagnetic", "kind_of_order_is_decided_in_this_method": false}, "notes_on_the_results": {"notes": ["Within 1.5 eV of the Fermi level the density of states, per eV and atom and averaged over about 0.1 eV, is highest (1.19) at the lower end of that range. Within 1.5 eV of the Fermi level it is lowest (0.34) at +1.35 eV.", "The remaining notes are on the crystal's structure and ground state.", "The magnetic order is undecided, since the lowest states are too close to rank with confidence."]}, "run_times": {"this_property": ["Our DFT code, r²SCAN single point with density of states, 2 runs (8 atoms, 2,312-point k-mesh for the density of states, spin-polarised): 24 s (324 k-points) and 51 s (1,176 k-points) on 16 vCPUs (AMD EPYC)."]}}